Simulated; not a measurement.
{"step": "Mo((CH3)3CN)(N(CH3)2)2* → Mo((CH3)3CN)(N(CH3)2)* + N(CH3)2*", "face": "tetragonal MoSi₂(110)", "about": "Part of a network of reactions for the thermal atomic layer deposition of MoSi2 on itself. The slab was cut from the crystal at rev-vdW-DF2's lattice (a = 3.215, c = 7.867 Å), and is 6.8 Å thick, with its lowest 50% of atoms held and Mo and Si outermost. In rev-vdW-DF2 its surface energy is 8% above that of the lowest face that was tried, (112), at chemical potentials midway between those of the film's equilibria with its two neighbouring solids. In rev-vdW-DF2's tests of this slab with Cl, CO and an adatom, a finer k-mesh than the energies' moved an energy of adsorption by up to 0.005 eV (0.2%), a wider cell (where the site was the same) by 0.007 eV (0.3%), and more held layers by 0.04 eV (2.1%), where the percentages are of those energies' mean size. The film is taken to be this form of the crystal, though it may grow in another, or be amorphous.", "method": "Plane-wave PAW DFT in our DFT code. rev-vdW-DF2 made the structures and vibrations, from starts that learned potentials proposed, and r²SCAN+rVV10, optB88-vdW and RPBE are single points on those structures. optB88-vdW is close kin to rev-vdW-DF2, so their agreement shows little, and RPBE has no dispersion, so it binds large fragments too weakly. A star marks what is adsorbed. Each fragment is alone in its cell on a clean face, where a film that grows is crowded and rough. Energies are electronic, with no zero-point energy unless they say so. The slab is Mo36Si72, with its lowest 54 atoms held, in a cell of 1.61 nm² by 25 Å, with a dipole correction. Its k-mesh is 2×2 shifted for structures and 3×3 shifted for energies, which are extrapolated from a Gaussian smearing of 0.2 eV. Each energy had a search for lower electronic states. rev-vdW-DF2's also tested for a magnet, and the other methods have spin only where it found one. Wavenumbers are with the slab held still, so by the reduced mass the stretch of a bond to one of its atoms is too low, by up to about half where that atom is much the lighter. Reactants and products are each at their lowest found, and apart, from runs that aren't among those timed here. Atoms count as bonded within 1.22 times the sum of their covalent radii plus 0.1 Å, and hollows of different stacking aren't told apart.", "search": "The learned potential PET-MAD began 18 scans and 40 guesses with the bonds half made, and refined the lowest, which it also tried at 24 other places. Another learned potential climbed from 32 copies of the lowest tops. DFT tried 2 of the lowest paths, and a lower one may exist. Moves between sites and conformers are taken to be faster than the step. One calculator jumped between all these structures, which is the likely cause of any warning on its trajectory's energy.", "known_errors": ["Against 15 barriers of small molecules on Ru, Rh, Ir and NiAl, derived from measurements (three are those of functionals that match molecular beams, one of them RPBE), the mean absolute error was 0.41 eV (46% of the mean size) in rev-vdW-DF2, 0.50 (55%) in r²SCAN+rVV10, 0.35 (39%) in optB88-vdW and 0.16 (18%) in RPBE. On average rev-vdW-DF2 put the 7 from the gas 0.56 eV (77%) too low, the 5 splittings on the surface 0.29 eV (31%) too low and the 3 recombinations 0.28 eV (22%) too high. In rev-vdW-DF2, 29 differences between them of over 0.2 eV (0.87 on average) were 58% off, and 86% had the right sign. So rev-vdW-DF2 missed our pass mark (0.2 eV and 25%, with differences under 50% off and 85% right in sign). RPBE met it. Trends between faces are barely tested. No measured case had a halogen, a precursor or a large ligand, or was on Mo or a silicide.", "In all 26 whole reactions that were checked against tabulated enthalpies (of metal halides, carbonyls and RuO₄), all four methods put the way from the gaseous precursor to the film too far uphill, by a mean 1.6 to 1.9 eV a molecule (47% to 57% of the mean size). Their spread doesn't show this error, and how it's shared among the steps is unknown.", "A random 162 steps were searched again on PET-MAD alone, about three times as hard and from another seed. In rev-vdW-DF2 its top was over 0.1 eV lower (about 14% of a typical barrier) in 24, and that much higher in 11. Only 10 of the lower ones were converged saddles that lead to the products, and those were at most 0.5 eV lower.", "As a test of the program alone, VASP made r²SCAN+rVV10 single points on the same structures for 1099 steps of smaller fragments without spin. Its barriers differed from our DFT code's by a mean 0.004 eV (0.6% of their mean size), and by at most 0.03."], "outcome": "The top is a saddle that was converged on DFT's forces, with a negative curvature along its mode. DFT relaxations from its two sides gave the structures before and after it. Those could stop at 0.05 eV/Å, so either may be a shelf and no true minimum.", "top_above_the_reactants_eV": {"rev-vdW-DF2": 0.63, "r²SCAN+rVV10": 0.72, "optB88-vdW": 0.6, "RPBE": 0.7, "range": "0.12 eV, 18% of their mean size (0.12 eV without RPBE)"}, "reaction_energy_eV": {"rev-vdW-DF2": 0.02, "r²SCAN+rVV10": 0.09, "optB88-vdW": 0.02, "RPBE": -0.18, "range": "0.27 eV, of values near zero (0.07 eV without RPBE)", "signs": "differ, but only by RPBE's"}, "rates": {"about": "By transition-state theory, at kT/h over the highest in free energy of the top and the two sides, with no tunnelling, diffusion or count of equivalent paths. Where two fragments meet, a constant is per site, and is to be multiplied by both coverages. The adsorbate's atoms vibrate harmonically on a rigid slab, with imaginary modes and those under 50 cm⁻¹ raised to that, which understates the entropy of what is loosely bound.", "°C": [200, 300, 400], "forward": {"rev-vdW-DF2_zero_point_change_to_the_top_eV": -0.06, "rev-vdW-DF2_prefactor_over_the_top_at_300_°C_per_s": "1.6e+13", "log10_rate_constant_per_s": {"rev-vdW-DF2": [7.1, 8.2, 9.0], "r²SCAN+rVV10": [6.2, 7.5, 8.4], "optB88-vdW": [7.4, 8.5, 9.2], "RPBE": [6.4, 7.6, 8.5], "range": [1.2, 1.0, 0.8], "range_without_RPBE": [1.2, 1.0, 0.8]}}, "backward": {"rev-vdW-DF2_zero_point_change_to_the_top_eV": 0.03, "rev-vdW-DF2_prefactor_over_the_top_at_300_°C_per_s": "1.3e+11", "log10_rate_constant_per_s": {"rev-vdW-DF2": [4.4, 5.5, 6.3], "r²SCAN+rVV10": [4.2, 5.4, 6.2], "optB88-vdW": [4.7, 5.8, 6.6], "RPBE": [1.5, 3.2, 4.3], "range": [3.2, 2.6, 2.3], "range_without_RPBE": [0.5, 0.4, 0.4]}}}, "in_rev-vdW-DF2": {"apart": {"Mo((CH3)3CN)(N(CH3)2)2*": "Mo to 2 Mo and 2 Si; H to 1 Mo; N to 1 Mo (×2)", "Mo((CH3)3CN)(N(CH3)2)*": "Mo to 2 Mo and 2 Si; N to 1 Mo (×2)", "N(CH3)2*": "N to 1 Mo"}, "along_the_path": {"before": {"eV_against_the_top_on_the_structures_mesh": -0.42, "parting_Mo1–N29_Å": 2.18, "bonded": "Mo to 3 Mo and 1 Si; N to 1 Mo (×3)"}, "top": {"eV_against_the_top_on_the_structures_mesh": 0.0, "parting_Mo1–N29_Å": 2.9, "bonded": "Mo to 2 Mo and 2 Si; N to 1 Mo (×3)"}, "after": {"eV_against_the_top_on_the_structures_mesh": -0.47, "parting_Mo1–N29_Å": 4.05, "bonded": "Mo to 2 Mo and 2 Si; N to 1 Mo (×3)"}}, "at_the_top": {"bonds_to_the_slab_Å": {"Mo1–Si(s)": [2.3, 2.5], "Mo1–Mo(s)": [2.86, 2.96], "N15–Mo(s)": [2.04], "N20–Mo(s)": [2.27], "N29–Mo(s)": [2.26]}, "own_bonds_Å": {"C2–C6": 1.54, "C6–C7": 1.53, "C6–C11": 1.53, "Mo1–N15": 1.91, "C6–N15": 1.47, "Mo1–N20": 2.17, "C16–N20": 1.48, "N20–C21": 1.48, "C25–N29": 1.46, "N29–C30": 1.47}, "bader_charge_e": -0.96, "bader_charges_e": {"Mo1": 0.82, "C2": -0.02, "C6": 0.36, "C7": 0.01, "C11": 0.02, "N15": -1.1, "C16": 0.3, "N20": -1.09, "C21": 0.29, "C25": 0.32, "N29": -1.06, "C30": 0.32}, "work_function_eV": {"clean": 4.45, "with_it": 3.67}, "d_band_centre_of_the_bonded_atoms_when_clean_eV": -0.11, "largest_move_of_a_slab_atom_Å": 0.3, "wavenumbers_cm-1": "120i 50 65 75 83 93 114 128 152 168 173 179 194 203 213 229 235 246 256 259 269 279 281 303 307 344 352 357 386 447 483 488 493 507 667 767 889 890 895 905 924 958 996 997 1000 1014 1059 1062 1092 1097 1106 1118 1165 1171 1183 1191 1196 1326 1337 1362 1373 1376 1393 1399 1400 1408 1414 1420 1422 1426 1428 1430 1435 1437 1442 1445 1446 1455 2816 2838 2861 2862 2868 2875 2895 2911 2913 2923 2927 2936 2960 2978 2991 2999 2999 3003 3008 3012 3068", "structure_Å": "Mo1 0.00 0.00 1.82; C2 -0.18 1.33 4.41; H3 0.78 0.81 4.25; H4 -0.16 1.72 5.44; H5 -1.02 0.61 4.35; C6 -0.35 2.47 3.39; C7 0.84 3.43 3.49; H8 0.90 3.84 4.51; H9 0.73 4.27 2.79; H10 1.78 2.91 3.26; C11 -1.67 3.22 3.63; H12 -1.79 4.02 2.88; H13 -2.53 2.54 3.55; H14 -1.67 3.67 4.63; N15 -0.38 1.85 2.05; C16 2.68 -1.08 2.98; H17 3.10 -0.17 2.52; H18 3.45 -1.87 2.98; H19 2.45 -0.85 4.04; N20 1.47 -1.53 2.27; C21 0.91 -2.62 3.09; H22 0.69 -2.28 4.12; H23 1.63 -3.46 3.16; H24 -0.01 -3.02 2.64; C25 -3.28 -0.42 2.90; H26 -4.37 -0.65 2.88; H27 -3.15 0.57 2.44; H28 -2.98 -0.36 3.97; N29 -2.49 -1.44 2.20; C30 -2.53 -2.65 3.03; H31 -3.57 -3.03 3.14; H32 -1.94 -3.46 2.58; H33 -2.14 -2.45 4.04; Si(s) -0.80 -0.62 -0.26; Si(s) 1.71 0.85 0.20; Mo(s) 1.49 -1.81 0.02; Mo(s) -0.72 2.14 0.06; Mo(s) -3.01 -1.80 0.02"}}, "notes": ["Whatever has over nine atoms other than H is in a wider cell than the rest. Each energy is taken against its own cell's clean slab."], "run_times": ["a search for a fragment's poses with the learned potential PET-MAD (141 atoms): 958 s on 16 vCPUs (Intel Xeon).", "a search for a step's saddles with the learned potential PET-MAD (141 atoms): 1,145 s on 16 vCPUs (AMD EPYC).", "rev-vdW-DF2 search for a saddle and its ends in our DFT code, with the learned potential PET-MAD choosing the steps (141 atoms): 1,545 s on 16 vCPUs (AMD EPYC).", "rev-vdW-DF2 relaxation of a slab in our DFT code (108 atoms): 53 s on 16 vCPUs (Intel Xeon).", "rev-vdW-DF2 single point on a slab in our DFT code, with a search for lower electronic states, 3 runs (108 to 141 atoms): 39 to 1,443 s each on 16 vCPUs (AMD EPYC, Intel Xeon).", "r²SCAN+rVV10 single point on a slab in our DFT code, with a search for lower electronic states, 2 runs (108 to 141 atoms): 267 to 594 s each on 16 vCPUs (AMD EPYC, Intel Xeon).", "optB88-vdW single point on a slab in our DFT code, with a search for lower electronic states, 2 runs (108 to 141 atoms): 76 to 94 s each on 16 vCPUs (AMD EPYC).", "RPBE single point on a slab in our DFT code, with a search for lower electronic states, 2 runs (108 to 141 atoms): 95 to 117 s each on 16 vCPUs (Intel Xeon).", "searches for saddles and their ends with a learned potential, and not DFT (141 atoms): 23 s on one shared H100.", "rev-vdW-DF2 force constants of an adsorbate by finite differences in our DFT code, 6 runs (141 atoms): 678 to 3,327 s each on 16 vCPUs (AMD EPYC, Intel Xeon)."]}